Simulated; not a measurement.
{"formula": "KTb2CuS4", "space_group": "Cmcm", "property": "quasiparticle band gap", "method": {"name": "G₀W₀ from r²SCAN with our DFT code's correction for the incomplete basis, without phonons or spin–orbit coupling", "program": "Our DFT code, with the basis correction from", "known_error": "In our tests on 40 compounds of Cu, G₀W₀ from r²SCAN with the basis correction and the self-energy's diagonal alone missed 26 measured band gaps by 0.3 eV on average (by 14% in the median) and by 0.8 at worst, and was too wide in 6 and too narrow in 20. It lay from 0.19 eV below to 0.78 eV above the 14 measured optical gaps, which excitons can lower, and differed from them by 7% in the median. Spin–orbit coupling was included in those tests."}, "notes": ["Excitons absorb light below this gap: by some tens of meV in a covalent semiconductor, by up to several tenths of an eV in an oxide, and by 1 to 4 eV where molecular ions or separate groups, such as NO₂⁻ or VO₄³⁻, hold them.", "Coordinates of k are in the reciprocal axes of the conventional cell.", "The remaining notes are on the crystal's structure and ground state.", "Tb is calculated as trivalent, with its 4f electrons held in the core, so their moment and levels are left out. Its PAW file is pslibrary's, regenerated with an added f projector that was set by agreement with VASP."], "structure": {"cell": {"a": 3.96, "b": 13.501, "c": 13.713}, "sites": [["K", "4c", 0, 0.1085, 0.25], ["Tb", "8f", 0, 0.3655, 0.0628], ["Cu", "4c", 0, 0.8369, 0.25], ["S", "4a", 0, 0, 0], ["S", "4c", 0, 0.4303, 0.25], ["S", "8f", 0, 0.2632, 0.6121]], "relaxed_in": "r²SCAN", "starting_structure": "a measured one from the Crystallography Open Database"}, "values": {"band_gap_eV": 2.29, "gap_type": "indirect", "valence_top_at": "Γ", "conduction_bottom_at": "zone-boundary point k = (0, 1, 0)", "least_direct_gap_eV": 2.39, "least_direct_gap_at": "zone-boundary point k = (0, 1, 0)", "numerical_error_eV": 0.25, "quasiparticle_weight_at_valence_top": 0.72, "quasiparticle_weight_at_conduction_bottom": 0.79, "gap_between_the_same_states_in_r²SCAN_eV": 1.15, "gap_between_the_same_states_with_bare_exchange_eV": 10.1}, "ground_state": {"method": "r²SCAN", "program": "our DFT code", "energy_above_hull_meV_per_atom": 0, "band_gap_eV": 1.15, "magnetic_order_without_4f_moments": "none"}, "notes_on_the_results": {"notes": ["On 12 k-points, with the screening and the empty bands cut off at 100 eV, G₀W₀'s gap is an unconverged 1.83 eV between the final edge states. Extrapolating the mesh, from 5 and 12 points, changes that by +0.02 eV. Our DFT code's own correction for the incomplete basis, taken from two further runs on that finer mesh, one without it and one with it and with the program's own choice of bands and screening cutoff, changes it by +0.43 eV. The numerical error is about ±0.25 eV, mostly from the basis. The basis's share of that error isn't measured for this crystal, but is taken as 40% of the correction, and at least 0.25 eV.", "The compact d levels of Cu converge very slowly with the basis in GW, so where they form a band edge, the gap rests on our DFT code's correction for that basis, and may be off by a few tenths of an eV.", "The 4f electrons of Tb are held in the core, so this is the gap between the other bands, and any 4f level inside it is missed.", "As is usual, this G₀W₀ takes only the self-energy's diagonal, and linearises the quasiparticle equation. The weights Z are from the runs without the basis correction.", "Our DFT code gives the quasiparticle levels and their correction for the basis, and our own scripts extrapolate them in k-points and interpolate them onto a denser mesh of k-points."]}, "run_times": {"this_property": ["Our DFT code, G₀W₀@r²SCAN quasiparticle energies with their ground state, 2 runs (16 atoms, 906 bands, 100 eV screening cutoff): 20 s (5 k-points) and 35 s (12 k-points) on 4 vCPUs (AMD EPYC).", "Our DFT code, r²SCAN single point with band energies (16 atoms, 24 k-points, bands at 3 k-points): 14 s on 4 vCPUs (Intel Xeon).", "Our DFT code, G₀W₀@r²SCAN quasiparticle energies without the basis correction, with their ground state (16 atoms, 12 k-points, 906 bands, 100 eV screening cutoff): 58 s on 4 vCPUs (Intel Xeon).", "Our DFT code, G₀W₀@r²SCAN quasiparticle energies with the basis correction, with their ground state (16 atoms, 12 k-points, 522 bands, 101 eV screening cutoff): 53 s on 4 vCPUs (Intel Xeon).", "Together these used 12 vCPU-minutes."]}}